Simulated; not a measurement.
{"formula": "MgCdTe2", "space_group": "Pmc2_1", "property": "Seebeck coefficient against doping and temperature", "of": {"carriers": "holes"}, "method": {"name": "Boltzmann equation at a constant relaxation time, on r²SCAN's bands with spin–orbit coupling and without rVV10", "program": "The DFT code and BoltzTraP2 26.3.1"}, "notes": ["BoltzTraP2 interpolated the bands from 111 k-points that symmetry leaves distinct, and misses further points near the edges by about 2 meV.", "Each mass is that of one parabolic band with as many holes and the same conductivity or Seebeck coefficient.", "The values without an axis are for grains of all orientations side by side.", "While one sign of carrier conducts, the coefficient depends on how the relaxation time changes with energy, and not on its length. The second set of values has scattering in proportion to the density of states, which in doped crystals missed measurements by more, nearly always falling short, and sometimes had the wrong sign.", "The highest power factor is sought among the dopings of 10¹⁷ to 10²¹ per cm³ that give the coefficient the carriers' own sign, and leave the Fermi level within 0.5 eV of the gap.", "Doping only moves the Fermi level in the static crystal's bands, which is crude at 10²¹ per cm³. Phonon drag and polarons are left out, and whether the crystal can be so doped or so heated isn't calculated.", "The remaining notes are on the crystal's structure and ground state.", "The gap in r²SCAN+rVV10 is typically 20 to 30% too narrow, by our tests.", "With spin–orbit coupling a gap in r²SCAN+rVV10 is usually too narrow, so it needn't be nearer the real one than the gap without."], "caution": "Some of these results are doubtful; see the notes after them.", "structure": {"cell": {"a": 4.588, "b": 7.908, "c": 7.498}, "sites": [["Mg", "2a", 0, 0.1665, 0], ["Cd", "2b", 0.5, 0.3332, 0.4986], ["Te", "2a", 0, 0.1639, 0.6283], ["Te", "2b", 0.5, 0.3293, 0.1211]], "relaxed_in": "r²SCAN+rVV10", "starting_structure": "a calculated one from the Alexandria database"}, "values": {"net_doping_per_cm3": [1e+18, 1e+19, 1e+20, 1e+21], "seebeck_coefficient_microvolt_per_K": {"300 K": [505, 313, 145, 38], "600 K": [610, 413, 223, 73], "900 K": [665, 467, 273, 104]}, "seebeck_coefficient_with_scattering_by_density_of_states_microvolt_per_K": {"300 K": [405, 222, 97, 18], "600 K": [536, 341, 166, 38], "900 K": [600, 402, 214, 57]}, "seebeck_coefficient_by_axis_microvolt_per_K": {"a": {"300 K": [490, 300, 140, 40], "600 K": [605, 408, 222, 78], "900 K": [666, 468, 275, 113]}, "b": {"300 K": [495, 304, 142, 36], "600 K": [605, 408, 219, 69], "900 K": [659, 461, 267, 96]}, "c": {"300 K": [537, 341, 154, 38], "600 K": [621, 423, 229, 72], "900 K": [669, 471, 275, 101]}}, "conductivity_over_relaxation_time_1e18_per_ohm_m_s": {"300 K": [0.032, 0.31, 3.0, 27], "600 K": [0.03, 0.29, 2.9, 26], "900 K": [0.028, 0.28, 2.8, 25]}, "conductivity_over_relaxation_time_by_axis_1e18_per_ohm_m_s": {"a": {"300 K": [0.036, 0.35, 3.1, 28], "600 K": [0.031, 0.31, 3.0, 27], "900 K": [0.029, 0.29, 2.9, 26]}, "b": {"300 K": [0.033, 0.32, 3.0, 25], "600 K": [0.029, 0.29, 2.8, 24], "900 K": [0.027, 0.27, 2.7, 23]}, "c": {"300 K": [0.026, 0.26, 2.9, 27], "600 K": [0.028, 0.28, 2.9, 26], "900 K": [0.028, 0.28, 2.8, 25]}}, "fermi_level_below_the_valence_band_top_eV": {"300 K": [-0.08, -0.02, 0.07, 0.28], "600 K": [-0.22, -0.1, 0.03, 0.27], "900 K": [-0.39, -0.21, -0.02, 0.26]}, "conductivity_mass_in_electron_masses": {"300 K": [0.89, 0.91, 0.94, 1.1], "600 K": [0.95, 0.96, 0.97, 1.1], "900 K": [1.0, 1.0, 1.0, 1.1]}, "seebeck_mass_in_electron_masses": {"300 K": [1.1, 1.1, 1.3, 1.3], "600 K": [1.2, 1.2, 1.3, 1.3], "900 K": [1.3, 1.3, 1.3, 1.3]}, "highest_power_factor_over_relaxation_time_1e10_W_per_m_K2_s": {"300 K": 6.4, "600 K": 17, "900 K": 29}, "doping_at_that_power_factor_per_cm3": {"300 K": 1e+20, "600 K": 3e+20, "900 K": 5e+20}, "seebeck_coefficient_at_that_power_factor_microvolt_per_K": {"300 K": 123, "600 K": 139, "900 K": 149}, "gap_of_these_bands_eV": 1.86}, "ground_state": {"method": "r²SCAN+rVV10", "program": "dft", "energy_above_hull_meV_per_atom": 4, "magnetic_order": "none"}, "notes_on_the_results": {"notes": ["The bands have a gap of 1.86 eV, against a gap of 2.12 eV without spin–orbit coupling.", "Within 0.3 eV of their top, the valence bands have maxima at Γ (one valley) and at Γ (one valley, 0.04 eV lower)."], "on_the_method": {"known_error": "In our only tests with gaps over 1 eV in r²SCAN, on three oxides and TiCoSb, whose gaps reach 2.2 eV, it fell short of all 14 measured coefficients, typically by a third."}}, "run_times": {"this_property": ["r²SCAN single point, 2 runs (8 atoms): 8 s (45 k-points) and 16 s (144 k-points) on 4 vCPUs (AMD EPYC).", "r²SCAN single point with band energies, 2 runs (8 atoms, 45 k-points): 9 s (bands at 4 k-points) and 16 s (bands at 48 k-points) on 4 vCPUs (AMD EPYC).", "r²SCAN+SOC single point with band energies, 4 runs (8 atoms, 45 k-points): from 12 s (bands at 9 k-points) to 26 s (bands at 60 k-points) on 16 vCPUs (AMD EPYC), summing to 81 s.", "BoltzTraP2, band interpolation and Boltzmann transport (8 atoms, 16 bands, 111 irreducible k-points): 12 s on 4 vCPUs (AMD EPYC).", "BoltzTraP2, band interpolation and search for valleys (8 atoms, 16 bands, 111 irreducible k-points): 8 s on 4 vCPUs (AMD EPYC).", "Together these used 26 vCPU-minutes."]}}